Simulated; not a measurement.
{"formula": "GeAs2Te4", "space_group": "Pnma", "property": "effective masses", "method": {"name": "r²SCAN+rVV10 without spin–orbit coupling or phonons, as the bare bands' conductivity masses, averaged over each edge's carriers at 300 K", "program": "The DFT code and BoltzTraP2 26.3.1", "known_error": "In our tests against HSE06 with spin–orbit coupling, r²SCAN's mean masses were 8% off for the electrons of 12 semiconductors and 13% off for the holes of nine, which were mostly too light."}, "notes": ["A carrier's mass is the harmonic mean over directions.", "The distance to the next band is the least at one k-point, among the states within 0.1 eV of the edge.", "Spin–orbit coupling on its heavy atoms can change the masses markedly.", "Coordinates of k are in the reciprocal axes of the conventional cell.", "The remaining notes are on the crystal's structure and ground state.", "Without spin–orbit coupling, a narrow gap in r²SCAN+rVV10 of a compound of Sb, Te, Hg or Tl can be too wide as well as too narrow."], "values": {"electron_mass_mₑ": 0.37, "electron_masses_by_direction_mₑ": {"along b": 0.25, "along c": 0.47, "along a": 0.51}, "electron_density_of_states_mass_mₑ": 1.4, "effective_density_of_conduction_states_at_300_K_per_cm3": 4e+19, "conduction_bottom_at": "near k = (0, 0.04, 0.41)", "distance_to_the_next_conduction_band_eV": 0.0, "hole_mass_mₑ": 0.57, "hole_masses_by_direction_mₑ": {"along b": 0.31, "along c": 0.86, "along a": 1.1}, "hole_density_of_states_mass_mₑ": 1.1, "effective_density_of_valence_states_at_300_K_per_cm3": 2.9e+19, "valence_top_at": "near k = (0, 0.14, 0)", "distance_to_the_next_valence_band_eV": 0.02}, "structure": {"cell": {"a": 14.065, "b": 4.063, "c": 14.317}, "sites": [["Ge", "4c", 0.0985, 0.25, 0.0616], ["As", "4c", 0.3024, 0.25, 0.3261], ["As", "4c", 0.4027, 0.25, 0.9403], ["Te", "4c", 0.0323, 0.25, 0.8829], ["Te", "4c", 0.2404, 0.25, 0.4999], ["Te", "4c", 0.3071, 0.25, 0.7566], ["Te", "4c", 0.4742, 0.25, 0.1225]], "relaxed_in": "r²SCAN+rVV10", "starting_structure": "a calculated one from the Alexandria database"}, "ground_state": {"method": "r²SCAN+rVV10", "program": "dft", "energy_above_hull_meV_per_atom": 29, "magnetic_order": "none"}, "notes_on_the_results": {"notes": ["The remaining notes are on the crystal's structure and ground state.", "Another structure of this formula, one from the Materials Project in space group R-3m, whose strongest bonds, judged by their lengths, form layers, lies 6 meV per atom below the crystal."]}, "run_times": {"this_property": ["r²SCAN+rVV10 single point with band energies, 6 runs (28 atoms, 32 k-points): from 17 s (bands at 20 k-points) to 2.2 min (bands at 320 k-points) on 16 vCPUs (AMD EPYC), summing to 8.6 min.", "BoltzTraP2, band interpolation and Boltzmann transport (28 atoms, 13 bands, 610 irreducible k-points): 5 s on 4 vCPUs (AMD EPYC).", "Together these used 2.3 vCPU-hours."]}}